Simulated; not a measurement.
{"formula": "YMgGa2", "space_group": "P4/mmm", "property": "optical response and colour of a metal", "method": {"name": "r²SCAN", "program": "dft", "known_error": "In our tests on 21 metals, its reflectance near 633 nm missed the measured one by 4 percentage points in the median, but by 19 to 28 in copper, TiN and AuAl₂, and in an earlier test by 38 in VN."}, "notes": ["The spectrum is that of independent particles, without local fields or spin–orbit coupling. The free electrons' damping isn't calculated, but taken as 0.1 eV. The transitions between bands are smeared by 0.1 eV, and their lifetimes, which would smooth peaks and dips, are left out.", "A reflectance is a flat surface's at normal incidence, and the colour is that of its mirror reflection in daylight. They and ε are means over polarisations. The film is free-standing and has that mean ε, and the sunlight is AM1.5G. The sphere is far smaller than the wavelength, and a value for a range is a mean over photon energy.", "The lowest plasmon is taken as the first energy at which ε₁ rises through zero with an ε₂ under 2, or under 5 if that zero is sharp. The strongest peak of energy loss can lie far higher. Over 8 eV ε₁ often grazes zero, so the plasmon can be many eV wide, and another zero could have counted. Its energy hasn't been tested against measurement."], "structure": {"cell": {"a": 4.408, "c": 4.17}, "sites": [["Y", "1a", 0, 0, 0], ["Mg", "1c", 0.5, 0.5, 0], ["Ga", "2e", 0, 0.5, 0.5]], "relaxed_in": "r²SCAN", "starting_structure": "a calculated one from the Alexandria database"}, "values": {"unscreened_plasma_energy_of_free_electrons_eV": 5.51, "least_unscreened_plasma_energy_over_polarisations_eV": 5.44, "polarisation_of_plasmon_and_onset": "none, as they are those of the mean ε", "lowest_plasmon_eV": 13.83, "interband_onset_eV": null, "reflectance_percent": {"450 nm": 67, "550 nm": 69, "633 nm": 68, "650 nm": 67}, "permittivity_at_633_nm": {"ε1": -11, "ε2": 38}, "interband_ε2": {"0.5 eV": 25, "0.75 eV": 22, "1 eV": 19, "1.25 eV": 20, "1.5 eV": 33, "2 eV": 35, "3 eV": 11, "5 eV": 8.0}, "plasmonic_quality_−ε1/ε2_at_633_nm": 0.28, "colour_CIELAB": {"L*": 86, "a*": -1, "b*": 1, "C*": 2}, "sunlight_absorbed_by_an_opaque_piece_percent": 35, "daylight_through_a_10_nm_film_percent": 14, "width_of_hyperbolic_range_eV": 0.0, "absorption_of_a_small_sphere_in_water_um2_per_um3": {"400 to 700 nm": 13, "700 to 1350 nm": 4.4}, "mean_interband_ε2_from_800_to_2500_nm": 23}, "ground_state": {"method": "r²SCAN", "program": "dft", "energy_above_hull_meV_per_atom": 80, "magnetic_order": "none"}, "notes_on_the_results": {"notes": ["The free electrons' plasma energy is 5.51 eV (5.4 across c and 5.6 along c). The mean ε₁ first rises through zero at 1.11 eV, but with an ε₂ of 20 that is too damped to count as a plasmon. The lowest zero that is sharp, or has little loss, is the plasmon at 13.83 eV.", "Up to 8 eV, the mean ε₂ of the transitions between bands has a local peak of 42 at 1.8 eV. It is already over 1 at 0.3 eV, the lowest energy that is looked at, so no onset is given. A clear window, in which it stays under 1 just above the plasmon, is looked for only where the plasmon lies under 5 eV.", "At 633 nm, depending on the polarisation, it reflects 70% across c and 63% along c, a contrast of 8 points by the unrounded values.", "The absorption of a small sphere of it in water has no strong, clear peak between 0.5 and 5 eV, but rises to 65 μm² per μm³ by 5 eV. The sphere's plasmon needs ε₁ near −3.5 and a small ε₂.", "From 1.04 eV to 1.27 eV, ε₁ is negative for one polarisation and positive for another, and that is the widest of several such stretches. But to count as hyperbolic it has to be larger in size than ε₂ in both, and no such range is 0.05 eV wide. Within that stretch it comes nearest at 1.15 eV, where ε is 8.1 + 20i across c and −7.3 + 20i along c."]}, "run_times": {"this_property": ["r²SCAN single point with independent-particle optics (4 atoms, 686 k-points, 54 bands, k·p interpolation between the k-points): 33 s on 4 vCPUs (AMD EPYC)."]}}